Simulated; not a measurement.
{"formula": "Cs2Rb2V2O7", "space_group": "C2/m", "property": "spin–orbit splittings at the band edges", "method": {"name": "r²SCAN with spin–orbit coupling", "program": "dft", "known_error": "In our tests on 11 semiconductors with no atom heavier than tellurium, r²SCAN's split-off energies were typically 5% under the measured ones (in Carrier and Wei, arXiv:cond-mat/0403409), while its gaps are usually too narrow, and its spin splittings have had only one test against measurement (Sakano et al., arXiv:1205.3005)."}, "notes": ["The bands, and so the gap, were made self-consistent with spin–orbit coupling, with no atom moved.", "The crystal has an inversion, which with time reversal keeps every level twofold, so no band's spins are split.", "Coordinates of k are in the reciprocal axes of the conventional cell.", "The remaining notes are on the crystal's structure and ground state.", "In a chromate or an alkali metal's vanadate, the gap in r²SCAN can be too wide, as four were by 15 to 23% in our tests."], "structure": {"cell": {"a": 10.864, "b": 6.494, "c": 7.719, "beta": 103.21}, "sites": [["Cs", "4i", 0.3263, 0, 0.2964], ["Rb", "2a", 0, 0, 0], ["Rb", "2c", 0, 0, 0.5], ["V", "4i", 0.3703, 0, 0.8033], ["O", "2b", 0, 0.5, 0], ["O", "4i", 0.2272, 0, 0.8525], ["O", "8j", 0.1114, 0.2876, 0.3139]], "relaxed_in": "r²SCAN", "starting_structure": "a calculated one from the Open Quantum Materials Database"}, "values": {"r²SCAN_gap_without_the_coupling_eV": 3.93, "r²SCAN_gap_with_the_coupling_eV": 3.93, "valence_top_at": "Γ", "conduction_bottom_at": "zone-boundary point k = (1, 0, 0)", "valence_spin_splitting_meV": 0, "valence_spin_splitting_coefficient_α_eV_Å": 0, "conduction_spin_splitting_meV": 0, "conduction_spin_splitting_coefficient_α_eV_Å": 0}, "ground_state": {"method": "r²SCAN", "program": "dft", "energy_above_hull_meV_per_atom": 0, "magnetic_order": "none"}, "notes_on_the_results": {"notes": ["Without the coupling, neither edge is a threefold level that lies clear of the other bands, so no split-off energy is given."]}, "run_times": {"this_property": ["r²SCAN+SOC single point with band energies (13 atoms, 36 k-points, with a search for the band edges over many further k-points): 16 s on 16 vCPUs (Intel Xeon)."]}}